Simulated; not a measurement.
{"formula": "SiSe2", "space_group": "P2_1/c", "property": "point defect", "of": {"defect": "B on Si's site", "site": ["Si", "4e", 0.3649, 0.1951, 0.3578]}, "method": {"name": "r²SCAN+rVV10 supercell at one k-point, searched from several starting structures in PBEsol, corrected for its size, and set against HSE06's band edges", "program": "VASP 6.6.1, with our DFT code for the band edges and the permittivity, and pydefect 0.10.1 for the correction", "known_error": "Twenty-four acceptors' levels were 0.26 eV from measured ones on average, and mostly too deep, and localised holes were up to 0.8 eV too deep; formation energies were 0.5 eV off for Schottky and Frenkel pairs, nearly all in halides, and a like calculation of neutral oxygen vacancies was 0.8 eV off."}, "notes": ["This B has no valence electron left to give once the defect's charge is −1, so at +1 the further holes are on the host's atoms, some of which may have formed a new bond. Only the nearest neighbours are listed, so longer bonds may be left out. HSE06 often makes so wide a gap too narrow, by a few tenths of an eV or, in the widest, by over 2 eV, so levels may lie further from one edge or both than is given, and one just inside the true gap may be missed. The edges' error also passes into the formation energies of charged states, and of those with a shallow or localised carrier.", "The remaining notes are on the crystal's structure and ground state.", "The gap in r²SCAN+rVV10 is typically 20 to 30% too narrow, by our tests."], "caution": "Some of these results are doubtful; see the notes after them.", "values": {"host_band_gap_eV": 3.24, "stable_charges": [1, 0, -1], "transition_levels": [{"charges": "+1/0", "above_valence_band_eV": null, "below_conduction_band_eV": null}, {"charges": "0/-1", "above_valence_band_eV": 1.09, "below_conduction_band_eV": 2.16, "kind": "hole localised at the defect"}], "formation_energy_with_fermi_level_at_valence_band_top_eV": {"+1": 0.86, "0": 0.87, "-1": 1.96}, "formation_energy_with_fermi_level_in_mid_gap_eV": 0.33, "growth_for_these_energies": {"favours_the_defect": "most", "chemical_potentials_from_elements_at_0_K_eV": {"B": -0.44, "Si": -1.44}, "in_equilibrium_with": ["solid BSe₂ from the Materials Project"]}, "unpaired_electrons": {"+1": 0, "0": 1, "-1": 0}, "capture_of_a_carrier": {"charge_before": 0, "captures": "electron", "zero_phonon_line_eV": 2.16, "relaxation_energy_eV": 0.46, "mean_phonon_energy_meV": 38, "huang_rhys_factor": 12.3, "classical_barrier_to_nonradiative_capture_eV": 1.54, "emission_peak_if_radiative_eV": 1.69, "emission_width_at_300_K_eV": 0.4}}, "structure": {"cell": {"a": 6.302, "b": 16.984, "c": 6.173, "beta": 100.23}, "sites": [["Si", "4e", 0.1231, 0.0644, 0.1221], ["Si", "4e", 0.3649, 0.1951, 0.3578], ["Se", "4e", 0.0084, 0.0488, 0.7524], ["Se", "4e", -0.0024, 0.6809, 0.2584], ["Se", "4e", 0.4929, 0.1918, 0.7288], ["Se", "4e", 0.4856, 0.0778, 0.2434]], "relaxed_in": "r²SCAN+rVV10", "starting_structure": "a calculated one from the Materials Cloud three-dimensional crystals database, as copied in the data set Massive Atomic Diversity"}, "ground_state": {"method": "r²SCAN+rVV10", "program": "our DFT code", "energy_above_hull_meV_per_atom": 0, "magnetic_order": "none"}, "notes_on_the_results": {"notes": ["Charges from +1 to −1 were calculated, in a supercell of 72 atoms whose images lie 9.6 Å apart. There, at one mean-value k-point, away from Γ, VASP relaxed eight defect structures with PBEsol, and then, with r²SCAN+rVV10, the best at each charge that the defect held. A relaxation stops, often at its first step in the second functional, once it is predicted to gain under 4 meV more in the first or 8 meV in the second, and that gain is counted. One that runs out of steps may have up to 50 meV left. The size correction (after Kumagai and Oba) uses a static permittivity of 5.0 to 7.2 by axis. Of two sites it is on the one that is lowest at a charge of −1, by 0.16 eV in PBEsol. Its other charges were started only there, and on another site its levels may differ.", "Aligned by the mean electrostatic potential, HSE06's valence-band top lies 0.34 eV below r²SCAN+rVV10's, and its conduction-band bottom 0.26 eV above r²SCAN+rVV10's, whose gap is 2.64 eV with the supercell's settings. Unless it is said below, a deep level stays put while those edges move, so its depth changes by that edge's shift.", "The level (+1/0) isn't settled, since if the localised hole comes out too deep, it comes out too near the valence band. The crossing (+1/−1) doesn't depend on that, and lies 0.55 eV above the valence-band top. At the level (0/−1) the hole is localised on a pair of Se that were 3.53 Å apart. Its energy is taken from the orbital that it empties, in the distorted cell with that orbital filled, since r²SCAN would spread it out, and moves with the valence-band top from r²SCAN to HSE06.", "At a charge of −1, it has 4 Se at 2.08 Å, where Si had 4 Se at 2.29 Å. At a charge of +1, it has 4 Se at 1.98 to 2.13 Å, where Si had 4 Se at 2.29 Å, and lies 0.6 Å off the site, and one Se atom has moved 0.9 Å towards the defect's site. At a charge of 0 the defect has the localised hole. It is shared by two Se, which close from 3.53 to 3.20 Å and hold 42% and 38% of its orbital.", "At a charge of 0 the defect can capture an electron from the conduction-band bottom, which frees 2.16 eV. The atoms then move, by 4.2 amu^½ Å in mass-weighted distance, and give 0.46 eV to phonons, so the emission peaks at 1.69 eV. Of that relaxation, 0.05 eV is the correction for the cell's size, mostly for the ions' polarisation beyond it. The motion and its forces are only those within the cell. By the forces that set off that motion, the phonons' mean energy is 38 meV, and so the Huang–Rhys factor is 12. That makes the band 0.31 eV wide at half its height in the cold, and 0.40 eV at 300 K. The two states' parabolas cross 1.5 eV up, which is the classical barrier to capture without light. Any error in HSE06's gap passes into these energies. Stiff modes rule the phonons' mean energy, so the Huang–Rhys factor is a lower bound. In our tests in GaN, this method's emission peaks were 0.15 to 0.9 eV too low.", "These numbers aren't settled, and are only for information. Counted from the valence-band top, the runs put the level (+1/0) at 0.01 eV.", "With the Fermi level less than 1.29 eV below the conduction-band bottom its energy is below zero, so it would form until it had pushed the Fermi level back."]}, "run_times": {"this_property": ["Our DFT code, r²SCAN single point, 2 runs (24 atoms): 21 s (16 k-points) and 58 s (64 k-points) on 4 vCPUs (Intel Xeon 6975P-C).", "Our DFT code, r²SCAN single point with band energies, 4 runs (24 atoms): from 17 s (30 k-points, bands at 4 k-points) to 80 s (16 k-points, bands at 30 k-points) on 4 vCPUs, summing to 3.1 min.", "Our DFT code, HSE06 single point with band energies (24 atoms, 16 k-points, bands at 2 k-points): 3.0 min on 32 vCPUs (AMD EPYC).", "Our DFT code, r²SCAN DFPT Γ-point phonons, permittivity and Born charges with their ground state (24 atoms, 30 k-points, further k-points of its own for the field's response): 8 s on one H100 GPU.", "pydefect, finite-size charge corrections, 14 runs: 2 to 6 s each on 4 vCPUs (Intel Xeon), summing to 43 s.", "Its runs, timed or not, include those on the perfect crystal, and any on an element, but not those behind its hull of competing phases."]}}